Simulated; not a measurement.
{"formula": "RbTmP4O12", "space_group": "P2_1/c", "property": "point defect", "of": {"defect": "Zr on Tm's site"}, "method": {"name": "r²SCAN supercell at one k-point, searched from several starting structures in PBEsol, corrected for its size, and set against HSE06's band edges", "program": "VASP 6.6.1, with our DFT code for the band edges and the permittivity, and pydefect 0.10.1 for the correction"}, "notes": ["Charges from +1 to −3 were calculated, in a supercell of 72 atoms whose images lie 8.8 Å apart. There, at one mean-value k-point, away from Γ, VASP relaxed 20 defect structures with PBEsol, and then, with r²SCAN, the best at each charge that the defect held. A relaxation stops, often at its first step in the second functional, once it is predicted to gain under 4 meV more in the first or 8 meV in the second, and that gain is counted. One that runs out of steps may have up to 50 meV left. The size correction (after Kumagai and Oba) uses a static permittivity of 6.1 to 7.3 by axis.", "Only the nearest neighbours are listed, so longer bonds may be left out.", "The remaining notes are on the crystal's structure and ground state.", "Tm is calculated as trivalent, with its 4f electrons held in the core, so their moment and levels are left out. Its PAW file is pslibrary's, regenerated with an added f projector that was set by agreement with VASP.", "Tm's empty 4f level may really lie below the conduction band, and narrow the gap.", "The gap in r²SCAN is usually too narrow, unless a real 4f level lies inside it."], "caution": "Some of these results are doubtful; see the notes after them.", "values": {"stable_charges": null, "transition_levels": null, "formation_energy_with_fermi_level_at_valence_band_top_eV": null, "formation_energy_with_fermi_level_in_mid_gap_eV": null}, "structure": {"cell": {"a": 10.199, "b": 8.793, "c": 12.685, "beta": 124.13}, "sites": [["Rb", "4e", 0.2331, 0.0629, 0.0428], ["Tm", "4e", 0.3158, 0.7278, 0.8176], ["P", "4e", 0.0248, 0.0241, 0.2802], ["P", "4e", 0.1985, 0.6128, 0.0247], ["P", "4e", 0.3272, 0.1708, 0.3685], ["P", "4e", 0.3906, 0.0919, 0.7424], ["O", "4e", 0.0364, 0.5508, 0.9011], ["O", "4e", 0.0737, 0.5868, 0.7191], ["O", "4e", 0.1349, 0.5933, 0.3016], ["O", "4e", 0.1555, 0.1571, 0.3455], ["O", "4e", 0.1634, 0.7146, 0.0997], ["O", "4e", 0.269, 0.0469, 0.5967], ["O", "4e", 0.2807, 0.2102, 0.756], ["O", "4e", 0.2973, 0.6727, 0.9818], ["O", "4e", 0.3719, 0.0256, 0.3367], ["O", "4e", 0.4249, 0.5427, 0.325], ["O", "4e", 0.4317, 0.2437, 0.4949], ["O", "4e", 0.4745, 0.6773, 0.7429]], "relaxed_in": "r²SCAN", "starting_structure": "a calculated one from the Materials Project"}, "ground_state": {"method": "r²SCAN", "program": "our DFT code", "energy_above_hull_meV_per_atom": 0, "magnetic_order_without_4f_moments": "none"}, "notes_on_the_results": {"notes": ["The band edges are HSE06's, by our DFT code, 7.6 eV apart. Aligned by the mean electrostatic potential, HSE06's valence-band top lies 0.85 eV below r²SCAN's, and its conduction-band bottom 0.32 eV above r²SCAN's, whose gap is 6.42 eV with the supercell's settings. The 4f electrons of Tm are held in the core, so any band edge, level or trapping that they would bring is left out. Unless it is said below, a deep level stays put while those edges move, so its depth changes by that edge's shift.", "The defect's levels aren't settled, since at a charge of −3 the whole cell rearranged. Started from the same rearrangement, the perfect supercell gains nothing that matters in PBEsol, so the rearrangement is the defect's own, and reaches too far for this cell.", "The study goes on without counting those runs of the defect, so none of the numbers below is settled. That leaves no calculated state at a charge of −3, though one there may be stable. It may lie far lower, so any formation energy below may be far too high, and any charge beyond those that were calculated is a guess. As the Fermi level rises through the gap, the defect's charge goes from +1 to 0. (+1/0) lies 5.32 eV above the valence-band top and 2.26 eV below the conduction-band bottom. A missing state could only deepen the donor level.", "At a charge of +1, it has 8 O at 2.16 to 2.29 Å, where Tm had 8 O at 2.25 to 2.39 Å. At a charge of 0, with one unpaired electron and 96% of the atoms' spin on one Zr, it has 8 O at 2.24 to 2.36 Å, where Tm had 8 O at 2.25 to 2.39 Å.", "Formation energy, not settled: 0.28 eV with the Fermi level in mid-gap (−3.50 eV at the valence-band top and 1.82 eV at the conduction-band bottom), under the conditions of growth that favour the defect most, with chemical potentials, counted from the elements at 0 K, of −7.28 eV for Zr and −8.60 eV for Tm, in equilibrium with elemental P, solid RbPO₃ from the Materials Project, solid ZrP₂O₇ (structure by analogy) and solid ZrP₄O₁₂ from the Materials Project. Where the energy is below zero, the defect would form until it had moved the Fermi level.", "At a charge of 0 the defect can capture a hole from the valence-band top, which frees 5.32 eV. Its luminescence isn't settled, since its levels aren't, so these numbers are only for information. The atoms then move, by 2.9 amu^½ Å in mass-weighted distance, and give 0.98 eV to phonons, so the emission peaks at 4.34 eV. Of that relaxation, 0.44 eV is the correction for the cell's size, mostly for the ions' polarisation beyond it. The motion and its forces are only those within the cell. By the forces that set off that motion, the phonons' mean energy is 96 meV, and so the Huang–Rhys factor is 10. That makes the band 0.72 eV wide at half its height in the cold, and 0.74 eV at 300 K. The two states' parabolas cross 4.8 eV up, which is the classical barrier to capture without light. Any error in HSE06's gap passes into these energies.", "At a charge of −3 at least one starting structure didn't settle, or rearranged the whole cell, and is left out. Where Zr has a partly filled d or f shell, its levels are less sure, since r²SCAN misplaces such a shell.", "These further numbers aren't settled. A state at a charge of −3 isn't counted, since the whole cell rearranged. If it is counted, then by r²SCAN's own states, at +1, 0, −1 and −3, (0/−3) lies 1.87 eV below the conduction-band bottom."], "on_the_method": {"known_error": "Twenty donors' levels were 0.15 eV from measured ones on average, but the seven deeper than 0.1 eV were 0.4 off and the worst 1.4; formation energies were 0.5 eV off for Schottky and Frenkel pairs, nearly all in halides, and a like calculation of neutral oxygen vacancies was 0.8 eV off."}}, "run_times": {"this_property": ["Our DFT code, r²SCAN single point (72 atoms, 18 k-points): 15 s on 16 vCPUs (AMD EPYC).", "Our DFT code, HSE06 single point with band energies (72 atoms, 8 k-points, bands at 1 k-point): 6.5 min on 32 vCPUs (Intel Xeon).", "Our DFT code, r²SCAN single point with band energies (72 atoms, 24 k-points, bands at 4 k-points): 28 s on 16 vCPUs (Intel Xeon).", "Our DFT code, r²SCAN DFPT Γ-point phonons, permittivity and Born charges with their ground state (72 atoms, 18 k-points): 2.2 h on 16 vCPUs (AMD EPYC).", "pydefect, finite-size charge corrections, 24 runs: 2 to 4 s each on 4 vCPUs (Intel Xeon), summing to 73 s.", "Its runs, timed or not, include those on the perfect crystal, and any on an element, but not those behind its hull of competing phases."]}}